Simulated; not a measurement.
{"what": "Modifying a surface, as before an etch: added H, on bare 4H-SiC(11-20)", "coverage": "4 H atoms in the cell, which is 3.7 per nm², or 2 for each (1×1) cell of the unreconstructed face", "series": "The coverage changes, through 2, 4, 8, 12, 16, 20, 24 and 32 in the cell.", "method": "Plane-wave PAW DFT in our DFT code, with a smooth cutoff centred on 570 eV, a Γ-centred 3×3 mesh, a dipole correction, and Gaussian smearing of 0.02 eV, extrapolated to zero. Slabs and gases were relaxed in r²SCAN+rVV10. RPBE, rev-vdW-DF2 and HSE06 are single points on the r²SCAN+rVV10 structures and lattice, and of those only rev-vdW-DF2 has dispersion. The cell keeps the untreated lattice, so a modified layer can be strained. Energies have no zero-point, thermal or spin–orbit terms, and none is a barrier. Each slab's energy had a search for lower electronic states, spin-polarised ones included (a lighter one in HSE06). Each gas is the lowest of a few shapes, in each functional's own lowest spin, which needn't be the measured ground state.", "starting_surface": "C₅₆Si₅₆, over 107.2 Å². The slab was cut from the bulk crystal, with 7 atomic layers and a bare, relaxed back. The lowest 3 are held. The best arrangements from annealing with the learned potential PET-MAD-S were at most 0.01 eV lower in DFT.", "search": "Basin hopping with short anneals, on the learned potentials PET-MAD-XS and PET-MAD-S (1.6), which have no spin, tried 5,218 structures, with the added atoms on the surface, in its bonds and beneath it. The lowest structures with other added elements were also tried here, first on a learned potential. The surface's own atoms could move, but none was added or lost. A structure didn't count if a molecule had come off (but for a hydride that hydrogen bonds hold), if two like added atoms had bonded, if one lay among the held atoms, or if it stood over 6 Å above the starting top. DFT calculated 16 of them and relaxed 11, with PET-MAD-S choosing the optimiser's steps. DFT ranked them without spin, apart from the few that had a search for lower states, and then tried 7 of the others again with spin. The lowest in this cell needn't be the real surface's form, nor one that it can reach.", "known_errors": "This kind's check against measurements passed for structures, and missed for energies and levels. In r²SCAN+rVV10, 25 bond lengths of adatoms on metals, Si and Ge were off by a mean 1.3% (0.03 Å), and the commonest site was right in all 30 layers, though for I on Ni(100) the lowest structure was a rebuilt one, and not the measured overlayer. It overbound H, O, Cl and I on metals by a mean 12% of the bond to the free atom (0.41 eV in 14 cases, against a mark of 8%), and by 28% in the four with a halogen. On those 14, rev-vdW-DF2 erred by 12% and RPBE by 5%. They take the lowest calculated coverage, which can be below the measured one. In r²SCAN+rVV10, eight changes of a work function, ionisation energy or electron affinity were off by a mean 38% (0.51 eV, against a mark of 25%), and 11 of 12 measured signs were right. The largest error was 87% (2.6 eV), for O on diamond, where the search found a rebuilt layer that the real surface needn't have. No binding energy was checked on a semiconductor. Against nine measured enthalpies of reactions among main-group gases, the bare electronic energies were off by a mean 2% (0.16 eV) in r²SCAN+rVV10, 8% in RPBE, 5% in rev-vdW-DF2 and 2% in HSE06. Against four of tungsten's fluorides, which also lack spin–orbit coupling, r²SCAN+rVV10 overbound by a mean 7% (0.9 eV). Removal energies haven't been checked against measurements, and aren't etch rates. They can jump by several eV between coverages, with how well the hole heals. Of about 1,600 whose remaining atoms another calculation also reached, a fifth were over 10% lower with the rest in its lowest known form. RPBE's removal energies can be far below the others'. In one test each on Si, TiN and HfO₂, relaxing the slabs in RPBE at its own volume raised them by 1, 5 and 19% (up to 0.65 eV), which closed under a fifth of that difference. A second search, twice as hard and from another seed, ended over 0.05 eV a cell above or below the first in 3 of 78 plain overlayers, and in 33 of 76 rebuilt layers. Those 33 differed by a median 3% of the mean reaction energy (0.04 eV), and four by over 10%. On the same structures and one k-point, VASP differed from our DFT code by a mean 0.7% in both 173 reaction energies (0.01 eV) and 100 removal energies (0.03 eV).", "lowest_structure_in_r²SCAN+rVV10": "The added atoms lie on the surface, and break none of its back bonds.", "reaction_energies_eV (negative is downhill)": [{"reaction": "1/2 H₂(g) → H(surface)", "mean_from_the_starting_surface": {"r²SCAN+rVV10": -1.28, "RPBE": -1.1, "rev-vdW-DF2": -1.21, "HSE06": -1.28}, "methods_on_its_sign": "they agree", "mean_from_2_to_4_in_the_cell": {"r²SCAN+rVV10": -1.3, "RPBE": -1.11, "rev-vdW-DF2": -1.22, "HSE06": -1.29}}, {"reaction": "H(g) → H(surface)", "mean_from_the_starting_surface": {"r²SCAN+rVV10": -3.62, "RPBE": -3.39, "rev-vdW-DF2": -3.64, "HSE06": -3.55}, "methods_on_its_sign": "they agree"}], "taking_off_an_atom": {"about": "The energy to take one atom of the surface into the gas, alone or with ligands from within 5 Å. PET-MAD-S ranked up to 12 unlike atoms that have enough within that reach, mostly with only their own and the nearest others, and DFT relaxed what the easiest of those left behind. That had no further search, so each value is an upper bound on its reaction's energy in this cell. A lone atom was taken from a modified site. Bonds and moves are net changes, since a like atom can drop into the hole. Only these products were tried.", "from_this_surface": [{"leaves_as": "SiH(g)", "its_unpaired_electrons_in_r²SCAN+rVV10": 1, "energy_eV": {"r²SCAN+rVV10": 7.45, "RPBE": 6.08, "rev-vdW-DF2": 6.8, "HSE06": 7.26}, "methods_on_the_sign": "they agree", "bonds_cut": {"C–Si": 3, "C–H": 1}, "net_bonds_gained_by_the_rest": {"Si–Si": 1, "C–C": 2, "C–Si": -2}, "its_ligands": "It had none of its 1 ligand, and took 1 from other atoms.", "atoms_tried": 8, "largest_move_of_the_rest_Å": 2.33}], "from_the_starting_surface": [{"leaves_as": "Si(g)", "its_unpaired_electrons_in_r²SCAN+rVV10": 2, "energy_eV": {"r²SCAN+rVV10": 7.31, "RPBE": 6.17, "rev-vdW-DF2": 6.78, "HSE06": 7.17}, "methods_on_the_sign": "they agree", "bonds_cut": {"C–Si": 3}, "net_bonds_gained_by_the_rest": {"C–C": 2, "C–Si": -2}, "atoms_tried": 3, "largest_move_of_the_rest_Å": 2.42, "with_the_rest_in_its_lowest_known_form": {"about": "Another calculation reached a lower structure of the remaining atoms, by taking SiS off the surface with added S (1 in the cell). Getting there from this one may take several hops, which weren't calculated.", "energy_eV": {"r²SCAN+rVV10": 7.08, "RPBE": 5.91, "rev-vdW-DF2": 6.54, "HSE06": 6.98}}}]}, "the_modified_layer": {"about": "All in r²SCAN+rVV10, as means over each group. For the surface's own atoms, two numbers are the values before and after the modification. Bonds are judged by distance. A back bond joins two of the starting surface's atoms, other than H and terminal groups, and counts as broken once it's 25% longer or another atom has gone into it. ICOHP (more negative for a stronger covalent bond, and not a bond energy) and the bond order ICOBI come from our DFT code's own, still provisional projection, and compare only between bonds of the same elements. Bader's charges are left out where their basins are in doubt. Löwdin's depend on the projection, and show only trends.", "added_atoms": [{"atoms": "2 H, bonded to 1 C", "height_over_those_Å": 0.88, "Bader_charge_e": 0.04, "Löwdin_charge_e": 0.22, "H–C": {"length_Å": 1.098, "ICOHP_eV": -7.96, "ICOBI": 0.9}}, {"atoms": "2 H, bonded to 1 Si", "height_over_those_Å": 1.21, "Bader_charge_e": -0.7, "Löwdin_charge_e": -0.09, "H–Si": {"length_Å": 1.48, "ICOHP_eV": -6.42, "ICOBI": 0.9}}], "lowest_and_highest_added_atom_over_the_starting_top_Å": [0.87, 1.25], "mean_distance_to_the_nearest_like_added_atom_Å": {"H": 3.01}, "the_surface's_atoms": [{"atoms": "2 C, bonded to 1 H of the added atoms", "rise_Å": -0.01, "Bader_charge_e": [-2.78, -2.19], "change_of_Löwdin_charge_e": 0.12, "back_bonds_an_atom": {"before": 3.0, "kept": 3.0}, "kept_back_bonds": {"to": "Si", "length_Å": [1.799, 1.876], "ICOHP_eV": [-8.53, -7.19], "ICOBI": [1.011, 0.848]}}, {"atoms": "2 Si, bonded to 1 H of the added atoms", "rise_Å": 0.27, "Bader_charge_e": [2.76, 2.89], "change_of_Löwdin_charge_e": -0.2, "back_bonds_an_atom": {"before": 3.0, "kept": 3.0}, "kept_back_bonds": {"to": "C", "length_Å": [1.796, 1.876], "ICOHP_eV": [-8.46, -7.0], "ICOBI": [1.013, 0.835]}}], "broken_back_bonds_in_the_cell": 0}, "levels_eV": {"about": "The edges are the highest filled and lowest empty levels on the mesh, from the vacuum over the top face. The whole slab's are often states of its untreated back, so the upper half's take only levels with a third or more of their weight above about the starting slab's middle, and can jump by 1 eV or more as a level crosses that share. They are a thin slab's, which may be surface states, and aren't the bulk's ionisation energy or electron affinity.", "edges": {"r²SCAN+rVV10": {"before": {"whole_slab": [-5.64, -4.63], "upper_half": [-5.64, -4.63]}, "after": {"whole_slab": [-5.38, -4.25], "upper_half": [-5.38, -3.99]}}, "HSE06": {"before": {"whole_slab": [-5.95, -4.39], "upper_half": [-5.95, -4.39]}, "after": {"whole_slab": [-5.7, -4.01], "upper_half": [-5.7, -3.7]}}}, "rise_of_the_vacuum_level_over_the_held_atoms'_potential": {"r²SCAN+rVV10": -0.31, "RPBE": -0.3, "rev-vdW-DF2": -0.32, "HSE06": -0.31}}, "other_structures": {"others_that_r²SCAN+rVV10_relaxed_to_within_0.01_to_0.2_eV_a_cell": 1, "some_with_other_sites_or_bonds (which needn't be the next lowest)": [{"r²SCAN+rVV10_energy_above_this_one_eV_a_cell": 0.7, "added_atoms": "3 H bonded to 1 C; 1 H bonded to 1 Si. Broken bonds of the surface's own: 1."}]}, "structure": {"about": "Relaxed in r²SCAN+rVV10, in Cartesian Å, and without its 64 deepest atoms.", "cell": [[10.652, 0.0, 0.0], [0.0, 10.068, 0.0], [0.0, 0.0, 29.0]], "added": ["H 0.70 0.48 12.54", "H 4.63 5.51 12.54", "H 10.16 7.81 12.16", "H 5.82 2.77 12.16"], "others": ["Si 10.62 0.05 11.33", "Si 5.36 5.08 11.33", "C 0.02 8.23 11.28", "C 5.31 3.20 11.28", "C 5.34 8.20 11.26", "C 10.64 3.17 11.26", "C 7.07 5.71 11.20", "C 8.91 0.68 11.20", "C 1.73 5.71 11.19", "C 3.60 0.67 11.19", "Si 0.17 4.89 11.03", "Si 5.16 9.93 11.03", "Si 6.94 7.44 11.02", "Si 9.05 2.41 11.02", "Si 1.64 7.43 11.01", "Si 3.69 2.40 11.01", "Si 4.45 7.53 9.78", "Si 0.89 2.50 9.78", "Si 7.98 5.05 9.77", "Si 8.01 0.02 9.77", "C 4.44 5.65 9.75", "C 0.89 0.61 9.75", "Si 2.64 0.01 9.75", "Si 2.69 5.04 9.75", "C 9.75 5.67 9.74", "C 6.24 0.64 9.74", "Si 9.76 7.56 9.73", "Si 6.22 2.52 9.73", "C 8.02 8.20 9.73", "C 7.96 3.17 9.73", "C 2.68 8.20 9.72", "C 2.65 3.16 9.72", "Si 10.65 0.00 8.20", "Si 5.33 5.04 8.20", "C 0.01 8.18 8.19", "C 5.32 3.14 8.19", "C 5.32 8.16 8.19", "C 0.01 3.13 8.19", "C 7.11 5.65 8.18", "C 8.87 0.62 8.18", "C 1.79 5.64 8.18", "C 3.54 0.61 8.18", "Si 7.10 7.54 8.18", "Si 8.88 2.51 8.18", "Si 0.02 5.02 8.17", "Si 5.31 10.05 8.17", "Si 1.78 7.53 8.16", "Si 3.55 2.50 8.16"]}, "run_times": ["r²SCAN+rVV10 relaxation of the starting surface in our DFT code, with other functionals' single points (112 atoms): 855 s on 16 vCPUs (Intel Xeon).", "r²SCAN+rVV10 relaxations of a gas in our DFT code, with other functionals' single points, 4 runs (1 to 2 atoms): 29 to 682 s each on 8 vCPUs (AMD EPYC).", "relaxations with the treatment undone, on the learned potential PET-MAD-S (1.6): 50 s on 16 vCPUs (Intel Xeon).", "r²SCAN+rVV10 relaxations of the surfaces that products leave behind, in our DFT code, with other functionals' single points, 3 runs (111 to 114 atoms): 4,092 to 5,707 s each on 16 vCPUs (AMD EPYC 9755, Intel Xeon).", "HSE06 single points in our DFT code, from r²SCAN+rVV10's states, 3 runs (112 to 116 atoms): 38 to 67 s each on one H100.", "basin hopping on the learned potentials PET-MAD-XS and PET-MAD-S (1.6), 2 runs (116 atoms): 1,155 to 1,173 s each on 16 vCPUs (AMD EPYC, Intel Xeon).", "r²SCAN+rVV10 relaxations of a coverage's candidates in our DFT code, with other functionals' single points, 2 runs (116 atoms): 2,491 to 5,965 s each on 16 vCPUs (AMD EPYC, AMD EPYC 9755).", "relaxations with a learned potential, and not DFT, 2 runs (116 atoms): 1 s each on one shared H100."]}